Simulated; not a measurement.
{"formula": "K3Na4Si3(BF4)F18", "space_group": "Imm2", "property": "electric field gradients and quadrupole couplings", "method": {"name": "r²SCAN", "program": "dft", "known_error": "In our tests on 74 crystals, 83 quadrupole couplings of various elements lay typically 10% from the measured ones, and within 25% four times in five, though small ones can be far off."}, "notes": ["The gradients are for atoms at rest. Vzz is the tensor's principal value of largest size. A coupling is the size of eQVzz/h, for the isotope's tabulated quadrupole moment Q (Stone, IAEA, INDC(NDS)-0833, 2021). A site's number counts its element's sites in the structure's order.", "The remaining notes are on the crystal's structure and ground state.", "The gap of a halide in r²SCAN is typically 25 to 35% too narrow, by our tests."], "caution": "Some of these results are doubtful; see the notes after them.", "structure": {"cell": {"a": 5.515, "b": 17.056, "c": 9.086}, "sites": [["K", "2a", 0, 0, 0], ["K", "4d", 0, 0.3739, 0.161], ["Na", "4d", 0, 0.1423, 0.3403], ["Na", "4d", 0, 0.33, 0.5934], ["Si", "2b", 0, 0.5, 0.7377], ["Si", "4d", 0, 0.2133, 0.9262], ["B", "2a", 0, 0, 0.6304], ["F", "2b", 0, 0.5, 0.5505], ["F", "2b", 0, 0.5, 0.9209], ["F", "4c", 0.2077, 0, 0.7201], ["F", "4d", 0, 0.0678, 0.5442], ["F", "4d", 0, 0.2026, 0.1137], ["F", "4d", 0, 0.2252, 0.743], ["F", "8e", 0.2164, 0.4289, 0.7318], ["F", "8e", 0.2181, 0.2827, 0.9456], ["F", "8e", 0.2181, 0.1436, 0.9137]], "relaxed_in": "r²SCAN", "starting_structure": "a measured one from the Crystallography Open Database"}, "values": {"sites": {"K1": {"Vzz_1e21_V_per_m2": -0.79, "asymmetry": 0.19, "isotope": "39K", "quadrupole_coupling_size_MHz": 1.15, "highest_NQR_line_MHz": 0.577}, "K2": {"Vzz_1e21_V_per_m2": -1.08, "asymmetry": 0.5, "isotope": "39K", "quadrupole_coupling_size_MHz": 1.58, "highest_NQR_line_MHz": 0.821}, "Na1": {"Vzz_1e21_V_per_m2": 0.57, "asymmetry": 0.15, "isotope": "23Na", "quadrupole_coupling_size_MHz": 1.42, "highest_NQR_line_MHz": 0.713}, "Na2": {"Vzz_1e21_V_per_m2": -0.71, "asymmetry": 0.29, "isotope": "23Na", "quadrupole_coupling_size_MHz": 1.78, "highest_NQR_line_MHz": 0.9}, "Si1": {"Vzz_1e21_V_per_m2": -1.32, "asymmetry": 0.18}, "Si2": {"Vzz_1e21_V_per_m2": 0.128, "asymmetry": 0.81}, "B": {"Vzz_1e21_V_per_m2": -0.06, "asymmetry": 0.13, "Vzz_axis": "along b", "isotope": "11B", "quadrupole_coupling_size_MHz": 0.059, "highest_NQR_line_MHz": 0.03}, "F1": {"Vzz_1e21_V_per_m2": 11.3, "asymmetry": 0.02}, "F2": {"Vzz_1e21_V_per_m2": 12.3, "asymmetry": 0.08}, "F3": {"Vzz_1e21_V_per_m2": 14.1, "asymmetry": 0.03}, "F4": {"Vzz_1e21_V_per_m2": 14.7, "asymmetry": 0.03}, "F5": {"Vzz_1e21_V_per_m2": 11.7, "asymmetry": 0.06}, "F6": {"Vzz_1e21_V_per_m2": 11.7, "asymmetry": 0.04}, "F7": {"Vzz_1e21_V_per_m2": 11.3, "asymmetry": 0.11}, "F8": {"Vzz_1e21_V_per_m2": 11.5, "asymmetry": 0.04}, "F9": {"Vzz_1e21_V_per_m2": 11.1, "asymmetry": 0.03}}}, "ground_state": {"method": "r²SCAN", "program": "dft", "energy_above_hull_meV_per_atom": 0, "magnetic_order": "none"}, "notes_on_the_results": {"notes": ["By Löwdin's projections, B's p orbital along the axis of Vzz holds 0.52 electrons, and the two across it 0.52 each on average. These counts move charge from anions to cations, so they compare only between sites with like neighbours, and to about 0.03 electron. In our tests an imbalance of under 0.2 electron followed the gradient poorly.", "Where the asymmetry is near 1, Vzz's sign and axis say little."]}, "run_times": {"this_property": ["r²SCAN single point with electric field gradients (33 atoms, 96 k-points): 17 s on 16 vCPUs (AMD EPYC).", "r²SCAN single point (33 atoms, 96 k-points): 22 s on 16 vCPUs (AMD EPYC).", "Together these used 10 vCPU-minutes."]}}